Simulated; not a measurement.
{"formula": "Li2FeCr(PO4)2", "space_group": "P2_1/m", "property": "magnetic ground state among collinear orders", "method": {"name": "r²SCAN+U (U = 2.5 eV on Fe and 1 eV on Cr)", "program": "dft", "known_error": "On oxides and halides with a U in our tests, it told rightly whether a magnet has a net moment or is an antiferromagnet in 158 of 184, missed measured ordered moments by 0.3 μB on average, and gave an order to 10 of 11 that really have none. Its competing phases and elements may have used any of our builds. Put on one zero, their energies agreed within 0.13 meV per atom in nine of ten, but about one magnetic run in fifty ended in another state."}, "notes": ["The moments are spins alone, and a site's is that within a sphere whose radius is about 0.4 of its atom's shortest bond.", "A label such as O5 counts that element's sites, in the structure's order.", "In our tests on oxides, the gap in r²SCAN with a U missed measured ones by 0.5 eV on average, and was about as often too wide as too narrow."], "caution": "Some of these results are doubtful; see the notes after them.", "values": {"magnetic_order": "antiferromagnetic", "kind_of_order_is_decided_in_this_method": true, "net_moment_μB_per_formula_unit": 0.0, "site_moments_μB": {"Fe": [3.46, -3.46], "Cr": [3.21, -3.21], "O5": [0.03, -0.03]}, "list_of_orders": [{"order": "the ground state's order (spins opposed in all of the Cr–Fe pairs at 3.71 Å, all at 3.91 Å, all of the Fe–Fe pairs at 5.55 Å and all of the Cr–Cr pairs at 5.64 Å)", "energy_meV_per_magnetic_atom": -13.7}, {"order": "spins opposed in all of the Cr–Fe pairs at 3.71 Å, all at 3.91 Å, all of the Fe–Fe pairs at 5.55 Å and none of the Cr–Cr pairs at 5.64 Å", "energy_meV_per_magnetic_atom": -13.4}, {"order": "spins opposed in all of the Cr–Fe pairs at 3.71 Å, all at 3.91 Å, none of the Fe–Fe pairs at 5.55 Å and all of the Cr–Cr pairs at 5.64 Å", "energy_meV_per_magnetic_atom": -12.6}, {"order": "Cr opposed to Fe (spins opposed in all of the Cr–Fe pairs at 3.71 Å, all at 3.91 Å, none of the Fe–Fe pairs at 5.55 Å and none of the Cr–Cr pairs at 5.64 Å)", "energy_meV_per_magnetic_atom": -12.2}, {"order": "parallel spins", "energy_meV_per_magnetic_atom": 0}]}, "structure": {"cell": {"a": 4.71, "b": 5.876, "c": 10.687, "beta": 91.84}, "sites": [["Li", "2a", 0, 0, 0], ["Li", "2d", 0.5, 0, 0.5], ["Fe", "2e", 0.014, 0.25, 0.7204], ["Cr", "2e", 0.5161, 0.25, 0.2255], ["P", "2e", 0.5844, 0.25, 0.9005], ["P", "2e", 0.9232, 0.25, 0.4132], ["O", "2e", 0.2429, 0.25, 0.4194], ["O", "2e", 0.2602, 0.25, 0.8974], ["O", "2e", 0.7188, 0.25, 0.0329], ["O", "2e", 0.7878, 0.25, 0.5422], ["O", "4f", 0.2106, 0.5452, 0.6626], ["O", "4f", 0.2887, 0.54, 0.1688]], "relaxed_in": "r²SCAN+U (U = 2.5 eV on Fe and 1 eV on Cr)", "starting_structure": "a calculated one from the Materials Project"}, "ground_state": {"method": "r²SCAN+U", "program": "dft", "energy_above_hull_meV_per_atom": 43}, "notes_on_the_results": {"notes": ["By their coarse meshes of k-points, the list's energies can be several meV off.", "The lowest calculated mixture of competing phases rests on the fitted energy of Fe, with which that metal's compounds are usually off by 0.1 eV for each of its atoms, and seldom by over 0.3. Alloys and other metal-rich compounds of Fe are left out in r²SCAN+U, and one of them might lower the mixture.", "Spins are opposed in all of the Cr–Fe pairs at 3.71 Å and in all at 3.91 Å. The spins form alternating (010) layers, 2.9 Å apart.", "This is the lowest state found from 26 collinear starts. The list's distances and energies, per Fe or Cr atom, are from rougher runs with fewer k-points, on the structure relaxed from parallel spins. With the full k-points, and relaxed only where that promised a gain, this state lies 13.7 meV per Fe or Cr atom below parallel spins. Relaxing this order promised next to no gain, so its structure is the one to which the parallel start relaxed. The list leaves out further states, from −10.8 up.", "The electrons with a U may settle in several states, and this is the lowest that a search found in this cell."]}}